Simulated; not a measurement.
{"formula": "CaFe4Sb12", "space_group": "Im-3", "property": "sound speeds, the Debye temperature, and rough estimates of the thermal conductivity", "method": {"name": "Christoffel's equation for sound, starting from the crystal as relaxed in r²SCAN", "program": "dft", "run_in": "r²SCAN", "by_quantity": ["Debye temperature, longitudinal speed of sound, transverse speed of sound: r²SCAN, from the elastic constants"], "in_general": "The elastic constants, from strained cells in the ground state's own method, give the speeds and the Debye temperature. Cahill's model gives the conductivity of a glass, and Slack's formula a rough one for the crystal, with no scattering calculated and the anharmonicity guessed from Poisson's ratio. In our test on 51 measured crystals, with r²SCAN's elastic constants, Slack's was typically off by a factor of 2.6, either way. The ground state's own program gives the stresses. Our own scripts fit the elastic constants to them, and apply the published formulas."}, "values": {"longitudinal_sound_speed_of_a_polycrystal_in_km/s": 4.46, "shear_sound_speed_of_a_polycrystal_in_km/s": 2.72, "Debye_mean_of_the_sound_speeds_in_km/s": 2.98, "highest_sound_speed_in_any_direction_in_km/s": 4.86, "lowest_sound_speed_in_any_direction_in_km/s": 2.44, "acoustic_impedance_of_a_polycrystal_in_MRayl": 32.8, "Debye_temperature_from_the_elastic_constants_in_K": 313, "least_lattice_thermal_conductivity_at_300_K_by_Cahill's_model_in_W/(m_K)": 0.64, "lattice_thermal_conductivity_at_300_K_by_Slack's_formula_in_W/(m_K)": null}, "structure": {"cell": {"a": 9.199}, "sites": [["Ca", "2a", 0, 0, 0], ["Fe", "8c", 0.25, 0.25, 0.25], ["Sb", "24g", 0, 0.1598, 0.3364]], "relaxed_in": "r²SCAN", "starting_structure": "a calculated one from the Materials Project"}, "notes_on_the_results": {"notes": ["Sound, from the elastic constants by the DFT code's r²SCAN: in a polycrystal 4.46 km/s lengthwise and 2.72 in shear, from a bulk modulus of 73.4 GPa, a shear modulus of 54.5 GPa and a density of 7.36 g/cm³. Its acoustic impedance is 32.8 MRayl.", "The three waves' speeds in km/s are 4.86, 2.44 and 2.44 along a. Over all directions they range from 2.44 to 4.86.", "Debye temperature: 313 K, from a mean speed of 2.98 km/s, which is over the single crystal's directions and weights the slowest waves most.", "Cahill's model gives 0.64 W/(m K) at 300 K for the conductivity that its lattice would have as a glass, which is roughly the least that it could have.", "In r²SCAN it is a metal, whose electrons carry and scatter heat, so Slack's estimate is left out."]}, "run_times": {"this_calculation": ["r²SCAN relaxation in a fixed cell for the elastic constants, 2 runs (34 atoms, 7×7×7 k-mesh, spin-polarised, 5 steps): 16 min each on 32 vCPUs (AMD EPYC).", "r²SCAN relaxation in a fixed cell for the elastic constants (34 atoms, 7×7×7 k-mesh, spin-polarised, 3 steps): 5.0 min on 16 vCPUs (AMD EPYC).", "Together these used 19 vCPU-hours."]}}